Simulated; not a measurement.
{"formula": "Ga7Sn", "space_group": "I4/mmm", "property": "Bader charges", "method": {"name": "r²SCAN, with Bader's analysis of the density", "program": "our DFT code", "known_error": "In our tests on over 100 crystals, our DFT code's and VASP's mean charges of an element differed by 0.01 e in the median, and by about 0.3 e at most, in perchlorates, where our DFT code's match a calculation with all the electrons."}, "notes": ["A Bader charge is not an oxidation state: in a salt it's usually smaller, and in an alloy it also counts how the atoms share the space.", "Our own script averages the atoms' charges, and gives any maximum of the density on a bond between two like atoms of a non-metal or metalloid to those atoms.", "Electrons between the atoms, as in an electride, count as an atom's unless the density has a maximum there.", "The values leave out spin–orbit coupling.", "The remaining notes are on the crystal's structure and ground state.", "r²SCAN puts grey tin, the reference for Sn, about 0.1 eV per atom too far below white tin, the metal (against the real difference in Mehl et al., arXiv:2010.07168). So a metal's formation energy can be about 0.1 eV too high for each Sn atom, as our fit to measured intermetallics also finds, with a wide scatter. That changes its energy above the hull only where elemental Sn is a competing phase."], "structure": {"cell": {"a": 4.082, "c": 18.536}, "sites": [["Ga", "2a", 0, 0, 0], ["Ga", "4e", 0, 0, 0.2485], ["Ga", "8g", 0, 0.5, 0.1332], ["Sn", "2b", 0, 0, 0.5]], "relaxed_in": "r²SCAN", "starting_structure": "a calculated one from the Alexandria database"}, "values": {"mean_charges_e": {"Ga": -0.01, "Sn": 0.07}, "mean_basin_volumes_Å3": {"Ga": 18.7, "Sn": 23.7}}, "ground_state": {"method": "r²SCAN", "program": "our DFT code", "energy_above_hull_meV_per_atom": 170, "magnetic_order": "none"}, "run_times": {"this_property": ["Our DFT code, r²SCAN single point with Bader charges (8 atoms, 576 k-points): 33 s on 4 vCPUs (Intel Xeon)."]}}